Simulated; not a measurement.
{"formula": "Nb5Ni4As4", "space_group": "I4/m", "property": "electric field gradients and quadrupole couplings", "method": {"name": "r²SCAN", "program": "our DFT code", "known_error": "In our tests on 74 crystals, 83 quadrupole couplings of various elements lay typically 10% from the measured ones, and within 25% four times in five, though small ones can be far off."}, "notes": ["The gradients are for atoms at rest. Vzz is the tensor's principal value of largest size. A coupling is the size of eQVzz/h, for the isotope's tabulated quadrupole moment Q (Stone, IAEA, INDC(NDS)-0833, 2021). A site's number counts its element's sites in the structure's order.", "The gradient at Ni is less sure than the known error says. In our repeats of gradients over 0.3 × 10²¹ V/m² that passed our other checks, our DFT code's and VASP's sizes differed by over a quarter at 17 of 48 sites of Ni and 12 of 44 of Ir, against 4% of all others."], "caution": "Some of these results are doubtful; see the notes after them.", "values": {"sites": {"Nb1": {"Vzz_1e21_V_per_m2": -4.01, "asymmetry": 0.0, "isotope": "93Nb", "quadrupole_coupling_size_MHz": 31.0, "highest_NQR_line_MHz": 5.17}, "Nb2": {"Vzz_1e21_V_per_m2": -4.6, "asymmetry": 0.34, "isotope": "93Nb", "quadrupole_coupling_size_MHz": 35.6, "highest_NQR_line_MHz": 5.88}, "Ni": {"Vzz_1e21_V_per_m2": -2.44, "asymmetry": 0.56, "isotope": "61Ni", "quadrupole_coupling_size_MHz": 9.54, "highest_NQR_line_MHz": 5.02}, "As": {"Vzz_1e21_V_per_m2": 2.65, "asymmetry": 0.8, "Vzz_axis": "at right angles to c", "isotope": "75As", "quadrupole_coupling_size_MHz": 20.0, "highest_NQR_line_MHz": 11.0}}}, "structure": {"cell": {"a": 10.164, "c": 3.644}, "sites": [["Nb", "2a", 0, 0, 0], ["Nb", "8h", 0.3057, 0.3708, 0], ["Ni", "8h", 0.1068, 0.5818, 0], ["As", "8h", 0.0575, 0.2593, 0]], "relaxed_in": "r²SCAN", "starting_structure": "a calculated one from the Open Quantum Materials Database"}, "ground_state": {"method": "r²SCAN", "program": "our DFT code", "energy_above_hull_meV_per_atom": 0, "magnetic_order": "none"}, "notes_on_the_results": {"notes": ["By Löwdin's projections, As's p orbital along the axis of Vzz holds 1.25 electrons, and the two across it 1.26 each on average. These counts move charge from anions to cations, so they compare only between sites with like neighbours, and to about 0.03 electron. In our tests an imbalance of under 0.2 electron followed the gradient poorly.", "At Nb1, Nb2 and Ni, a coarser mesh of k-points may change the gradient by up to a quarter, or by 0.04 × 10²¹ V/m² where it is small."]}, "run_times": {"this_property": ["Our DFT code, r²SCAN single point with electric field gradients, 2 runs (13 atoms): 14 s (648 k-points) and 21 s (1,029 k-points) on 16 vCPUs (AMD EPYC).", "Our DFT code, r²SCAN single point (13 atoms, 648 k-points): 19 s on 16 vCPUs (AMD EPYC).", "Together these used 14 vCPU-minutes."]}}